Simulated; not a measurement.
{"property": "core-level binding energies and their shifts (XPS)", "surface": "fluorinated wurtzite ZnO(10-10), with 11.9 F per nm²", "species": "MeOH (methanol), adsorbed whole. Its O is bonded to 1 Zn of the surface. It donates 1 hydrogen bond.", "structure_from": "r²SCAN+rVV10 in our DFT code relaxed it, after a search with a learned potential. It's the lowest structure found in which the adsorbate stays whole, and its reactions, which may lead lower, weren't searched for. In that functional it lies at -1.05 eV from the clean slab and the free adsorbate.", "series": ["Core levels after adsorption of water and the alcohols, ROH, on fluorinated wurtzite ZnO(10-10), with 11.9 F per nm², changing the group R", "Core levels after adsorption of MeOH on fluorinated crystalline oxides, changing the oxide", "Core levels after adsorption of MeOH on wurtzite ZnO(10-10), changing how the surface is ended"], "slab": "The slab was cut from the bulk crystal, with 4 bilayers, of which the lowest 2 are held. Some of the top layer's O were each exchanged for two F, at places that were sought with the learned potential PET-MAD and ranked in r²SCAN+rVV10. That layer is an oxyfluoride, with about a quarter of the F below the surface. Its back has the same ending, which is held too. Here its cell has 32 F, 64 Zn, 49 O, C and 4 H in all, on 1.34 nm², which makes 0.75 of the added species per nm². The clean face is metastable, as a rearranged form of a slab of 144 atoms lies about 1.6 eV lower in r²SCAN+rVV10.", "definition": "A binding energy is the energy that takes one electron out of that atom's core shell, with the other electrons relaxed and the nuclei held, as in the main line of an X-ray photoelectron spectrum (XPS). It counts from the clean face's vacuum level, with the substrate's own lines held where they are on the clean face, as spectra are aligned in practice. A measured spectrum counts from the sample's Fermi level, and so lies several eV lower, so it's the distances between the lines here, the substrate's included, that compare with one. A shift is this line less the other, so that a positive one is a higher binding energy. Its initial-state part is the change in the depth of the shell's Kohn–Sham level without a hole, and its final-state part is the rest, which is negative where the hole is better screened. Satellites, multiplets and vibrations are left out.", "method": "Plane-wave PAW DFT in VASP 6.6.1, in r²SCAN, HSE06 and PBEsol, all on that one structure, with a cutoff of 450 eV, real-space projectors, Gaussian smearing of 0.05 eV, the Γ point, and the Coulomb kernel cut off across the vacuum. The PAW files are F, Zn, O, C and H. Each energy is the difference of two self-consistent total energies, with and without the hole (ΔSCF). The hole is spherical and has no spin, and the rest of the core is frozen. The runs have no spin. The electron leaves the slab. Our own classical correction turns the thin slab, with a hole in every cell, into a thick solid with one hole. It treats the hole as a charge in a layered dielectric (after Komsa and Pasquarello, Phys. Rev. Lett. 110, 095505, 2013), whose permittivity is the slab's own answer to a field in r²SCAN. With a hole the bands' fillings are held, with few or no empty bands, so VASP's warnings of too few bands and of their order are expected. The energy is minimised until a step gains under 3 meV, or for at most 16 steps (twice, if those still gain over 30), in PBEsol from the ground state's orbitals, and then in each other functional from the last one's. That aims at the state which grows out of the ground state, though where the hole pulls an empty level down, electrons can drift into it. Charges are Bader's, from critic2, and count the hole's own. They're only a rough guide to a shift, since a hole makes its atom's basin swell, and the border between two atoms of one element moves easily. So a species' gain of Bader electrons overstates what the hole draws from the slab, most of all where its atom is bonded to the surface. A bond here is a distance within about 0.4 Å of the sum of two covalent radii.", "scale": "The calculation gives only differences, so each functional is made to match one measured line of each element, which no shift depends on: O 1s at 539.9 eV in H2O gas (as given by Ozaki et al., 2016); C 1s at 290.84 eV in CH4 gas (as given by Wang and Chong, 2025); Zn 2p3/2 at 1021.8 eV from the Fermi level in zinc (as given by the X-Ray Data Booklet), with HSE06 made to match r²SCAN on ZnMe2 gas instead. ", "known_errors": "Our lab check was on OH, water and small molecules on oxides, half of them on TiO₂. r²SCAN missed 14 measured shifts between two lines of one element in one sample by 0.30 eV on average, or 11% of their mean size (HSE06 by 0.31 eV and PBEsol by 0.29 eV), and by 1.1 at most, and had the right sign in 14 of the 14 of 0.2 eV or more. It missed 4 distances between lines of unlike elements by 0.34 eV on average, or 0.16% (HSE06 by 0.26 eV and PBEsol by 0.53 eV), and by 0.5 at most. That met our own marks. It had no case like this one, with such a species on this sort of substrate, so these values' errors may be larger. The scale of Zn is set in a metallic crystal, and carries over to other materials less well. On such scales r²SCAN's binding energies of gases were off from measurements by -0.1 to +0.1 eV for Sn, -1.2 to -0.3 eV for Ti, -1.1 to -0.3 eV for Cr, +0.3 to +0.4 eV for Fe and +0.2 to +0.9 eV for Co (at most 0.3%), and no other element was tested. A distance between such a line and another element's has that error too, and shifts between like compounds should be surer. On the molecules by which we chose the PAW files, r²SCAN's shifts differed on average from those of all-electron PySCF, whose whole core relaxes, by 0.03 eV for O (2%; 8 molecules; 0.05 eV in the final-state part alone), 0.05 eV for C (1%; 10 molecules; 0.03 eV in the final-state part alone) and 0.14 eV for Zn (6%; 3 molecules; 0.29 eV in the final-state part alone). In tests on a few insulators and semiconductors, a line moved by 0.03 eV on average and 0.16 at most with the holes twice as far apart, at the same coverage (21 holes, in PBEsol); by 0.03 eV on average and 0.10 at most with a thicker slab (9 holes, in PBEsol); by 0.01 eV on average and 0.08 at most with a finer k-mesh (15 holes, in PBEsol); by 0.03 eV on average and 0.13 at most with a cutoff of 600 eV and exact projectors (9 holes, in r²SCAN). Between our thin slabs of one compound, the distance of the substrate's own lines from each other varies by up to about 0.4 eV (0.7 in SrTiO₃). No shift of a surface species from a free molecule was checked against measurements, and such a one also has the error of the face's vacuum level. The lines are for this coverage, and include the field of the species in the other cells. In three PBEsol tests outside metals, a quarter of the coverage moved a line by 0.14 to 0.37 eV, or 14 to 27% of the species' change to the vacuum level. A line also depends on its structure: bonds 0.02 Å shorter moved one molecule's Hf 4f by 0.22 eV.", "substrate": {"about": "Its own lines are of a hole on one atom near the clean slab's middle, which is only 6 Å under its outermost atoms, moved by their initial-state shifts to the mean of that element's atoms there.", "binding_energy_eV": {"Zn 2p3/2": {"r²SCAN": 1027.9, "HSE06": 1028.14, "PBEsol": 1027.7}, "O 1s": {"r²SCAN": 537.17, "HSE06": 537.24, "PBEsol": 537.19}}, "standard_deviation_of_those_atoms'_levels_in_r²SCAN_eV": {"Zn": 0.08, "O": 0.09}, "electronic_permittivity_in_the_slab's_middle_in_r²SCAN": 4.3, "change_of_the_vacuum_level_from_the_clean_face's_in_r²SCAN_eV": -0.44}, "lines": [{"line": "O 1s", "atom": "O1", "which_is": "O in MeOH, bonded to H and C, and to Zn of the surface", "atoms_like_it_with_itself": 1, "bond_lengths_ang": {"H": [1.0], "C": [1.44], "surface Zn": [2.02]}, "hydrogen_bonds": ["donated to O, 1.61 Å from the H"], "height_over_the_clean_face's_outermost_heavy_atom_ang": 0.0, "binding_energy_eV": {"r²SCAN": 539.01, "HSE06": 539.08, "PBEsol": 538.96}, "shifts": [{"from": "the substrate's own line", "eV": {"r²SCAN": 1.84, "HSE06": 1.84, "PBEsol": 1.77}, "initial-state_part_in_r²SCAN_eV": 0.15, "final-state_part_in_r²SCAN_eV": 1.69}, {"from": "free MeOH's O bonded to H and C", "eV": {"r²SCAN": -0.09, "HSE06": -0.02, "PBEsol": -0.22}, "initial-state_part_in_r²SCAN_eV": 2.04, "final-state_part_in_r²SCAN_eV": -2.13}], "in_r²SCAN": {"bader_charge_without_and_with_the_hole_e": [-1.23, -0.75], "species'_gain_of_bader_electrons_with_the_hole": 0.22, "correction_for_the_hole's_images_already_included_eV": 2.78}}, {"line": "C 1s", "atom": "C2", "which_is": "C in MeOH, bonded to 3 H and O", "atoms_like_it_with_itself": 1, "bond_lengths_ang": {"H": [1.09, 1.09, 1.09], "O": [1.44]}, "height_over_the_clean_face's_outermost_heavy_atom_ang": 1.4, "binding_energy_eV": {"r²SCAN": 292.52, "HSE06": 292.64, "PBEsol": 292.34}, "shifts": [{"from": "free MeOH's C bonded to 3 H and O", "eV": {"r²SCAN": 0.02, "HSE06": 0.12, "PBEsol": -0.14}, "initial-state_part_in_r²SCAN_eV": 1.28, "final-state_part_in_r²SCAN_eV": -1.26}], "in_r²SCAN": {"bader_charge_without_and_with_the_hole_e": [0.4, -0.6], "species'_gain_of_bader_electrons_with_the_hole": 0.14, "correction_for_the_hole's_images_already_included_eV": 2.97}}, {"line": "Zn 2p3/2", "atom": "Zn3", "which_is": "surface Zn bonded to O and 2 F, and to O of the species", "atoms_like_it_with_itself": 1, "bond_lengths_ang": {"O": [1.91], "F": [2.0, 2.06], "species O": [2.02]}, "height_over_the_clean_face's_outermost_heavy_atom_ang": -0.9, "binding_energy_eV": {"r²SCAN": 1027.89, "HSE06": 1028.1, "PBEsol": 1027.67}, "shifts": [{"from": "the substrate's own line", "eV": {"r²SCAN": -0.01, "HSE06": -0.04, "PBEsol": -0.02}, "initial-state_part_in_r²SCAN_eV": -0.75, "final-state_part_in_r²SCAN_eV": 0.74}], "in_r²SCAN": {"bader_charge_without_and_with_the_hole_e": [1.41, 2.02], "correction_for_the_hole's_images_already_included_eV": 2.6}}], "agreement_of_the_functionals": {"shifts_whose_sign_they_agree_on": 1, "shifts_whose_sign_they_disagree_on": 1, "other_shifts_within_0.1_eV_of_zero_in_one_or_more": 2, "their_mean_span": "0.14 eV, or 29% of the shifts' mean size"}, "clean_face's_top_atoms'_binding_energies_in_r²SCAN_eV": ["Zn bonded to 2 O and 2 F, 1.2 Å deep: 1028.17", "O bonded to 3 Zn, 1.8 Å deep: 536.53", "Zn bonded to 3 F and O, 1.4 Å deep: 1028.73", "Zn bonded to 3 O and F, 2.6 Å deep: 1027.94", "O bonded to 4 Zn, 2.6 Å deep: 536.99"], "structure": {"about": "In Å, with z along the outward normal. The atoms with lines are numbered, and the rest of the species and the slab's nearest atoms follow.", "cell_ang": [[12.903, 0.0, 0.0], [0.0, 10.392, 0.0], [0.0, 0.0, 25.0]], "atoms": ["O1 0.00 0.00 0.00", "C2 -0.23 -0.12 1.42", "Zn3 -0.31 1.77 -0.92", "H 0.11 -1.10 1.75", "H 0.35 0.66 1.90", "H -1.29 0.01 1.64", "H -0.40 -0.76 -0.50", "O -0.60 -1.72 -1.79", "O -0.60 3.47 -1.74", "F 1.39 2.27 0.00", "F -2.29 1.47 -0.45", "O 1.13 0.99 -2.50", "Zn 0.92 -0.91 -2.62", "Zn -2.09 -1.17 -2.74", "Zn -0.35 -3.56 -1.24", "Zn 2.60 1.56 -1.31", "F -2.47 0.77 -2.93", "Zn 0.89 4.20 -2.60", "F 1.18 -3.53 -0.02", "Zn -2.08 3.97 -2.69", "F 2.65 -1.76 -1.95"]}, "run_times": ["the ground state of a slab in VASP, in PBEsol and then r²SCAN and then HSE06, with its answer to a field (150 atoms): 3,917 s on 16 vCPUs (AMD EPYC).", "a core hole of a slab in VASP, in PBEsol and then r²SCAN and then HSE06, 3 runs (150 atoms): 3,164 to 3,547 s each on 16 vCPUs (AMD EPYC, Intel Xeon)."]}